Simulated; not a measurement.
{"formula": "Ba2B2O5", "space_group": "P2_1/c", "property": "dielectric response", "method": {"name": "r²SCAN perturbation theory, at 0 K", "program": "dft", "known_error": "In our tests against measurements, in r²SCAN, electronic permittivities of main-group and closed-shell compounds were typically 4% too high (65 crystals), and static ones under 20 were 4% off (85, mostly measured at room temperature)."}, "notes": ["The indices and the reflectance, at normal incidence, hold well below the gap and above the vibrations, and the polarisability is by Clausius and Mossotti's relation. A single permittivity is a mean over directions, and the single index and the reflectance follow from the mean electronic permittivity. The principal indices are listed lowest first, and the birefringence is their spread.", "Tensors have x along a and y in the plane of a and b, and a Born tensor is that of the atom at its site's listed position, with a row for each direction of the field. An element's sites are numbered in the structure's order.", "The listed frequencies are harmonic, at Γ and transverse, with each degenerate set given once. Stability away from Γ wasn't calculated.", "The remaining notes are on the crystal's structure and ground state.", "The gap in r²SCAN is typically 20 to 30% too narrow, by our tests."], "structure": {"cell": {"a": 8.467, "b": 5.517, "c": 12.229, "beta": 92.04}, "sites": [["Ba", "4e", 0.1164, 0.0337, 0.3661], ["Ba", "4e", 0.3793, 0.5761, 0.1531], ["B", "4e", 0.1604, 0.0334, 0.079], ["B", "4e", 0.3354, 0.5598, 0.4048], ["O", "4e", 0.1056, 0.6103, 0.6598], ["O", "4e", 0.1483, 0.2222, 0.5731], ["O", "4e", 0.2433, 0.6033, 0.4982], ["O", "4e", 0.3555, 0.1615, 0.8603], ["O", "4e", 0.3904, 0.7329, 0.8586]], "relaxed_in": "r²SCAN", "starting_structure": "a calculated one from the Materials Project"}, "values": {"static_permittivity": 8.8, "electronic_permittivity": 2.85, "ionic_permittivity": 5.95, "refractive_index": 1.69, "principal_refractive_indices": [1.633, 1.713, 1.718], "birefringence": 0.085, "reflectance_below_the_gap": 0.066, "electronic_polarisability_Å3_per_formula_unit": 13.0, "static_permittivity_tensor": [[8.45, 0, -0.24], [0, 8.88, 0], [-0.24, 0, 9.08]], "electronic_permittivity_tensor": [[2.75, 0, -0.12], [0, 2.95, 0], [-0.12, 0, 2.86]], "born_charges_e": [{"site": "Ba1", "mean": 2.64, "tensor": [[2.72, -0.03, -0.02], [0.01, 2.6, 0.1], [-0.02, 0.19, 2.61]]}, {"site": "Ba2", "mean": 2.63, "tensor": [[2.76, -0.1, 0.15], [-0.07, 2.62, 0], [0.15, -0.01, 2.51]]}, {"site": "B1", "mean": 2.1, "tensor": [[1.14, -0.24, -0.98], [-0.19, 3.0, -0.28], [-1.03, -0.23, 2.16]]}, {"site": "B2", "mean": 2.04, "tensor": [[1.15, 0.1, -1.06], [0.2, 2.84, 0.07], [-1.13, 0.19, 2.12]]}, {"site": "O1", "mean": -1.92, "tensor": [[-1.58, 0.27, 0.33], [0.26, -1.94, -0.31], [0.36, -0.33, -2.22]]}, {"site": "O2", "mean": -1.9, "tensor": [[-1.46, -0.1, 0.04], [-0.09, -2.68, -0.05], [0.02, -0.09, -1.57]]}, {"site": "O3", "mean": -1.79, "tensor": [[-1.42, -0.26, 0.99], [-0.3, -1.55, 0.2], [1.05, 0.15, -2.41]]}, {"site": "O4", "mean": -1.87, "tensor": [[-1.6, -0.07, 0.24], [-0.08, -2.49, 0.23], [0.27, 0.29, -1.5]]}, {"site": "O5", "mean": -1.93, "tensor": [[-1.71, 0.44, 0.3], [0.46, -2.39, -0.19], [0.33, -0.23, -1.7]]}], "infrared_active_frequencies_cm-1": [54, 56, 76, 82, 86, 88, 95, 131, 138, 140, 144, 151, 154, 159, 159, 181, 191, 191, 194, 199, 206, 211, 212, 226, 236, 244, 281, 414, 432, 444, 444, 609, 612, 638, 642, 725, 726, 735, 736, 777, 779, 1001, 1001, 1103, 1168, 1222, 1240, 1338, 1341, 1357, 1363], "permittivity_that_each_adds": [0.0, 0.03, 0.05, 0.06, 0.04, 0.03, 0.0, 0.02, 0.08, 1.16, 0.29, 0.64, 0.26, 0.19, 0.74, 0.29, 0.04, 0.02, 0.77, 0.04, 0.44, 0.0, 0.11, 0.02, 0.03, 0.03, 0.03, 0.01, 0.0, 0.0, 0.0, 0.07, 0.0, 0.0, 0.01, 0.04, 0.0, 0.0, 0.01, 0.0, 0.0, 0.0, 0.01, 0.19, 0.02, 0.01, 0.0, 0.0, 0.03, 0.01, 0.13], "other_optical_frequencies_cm-1": [42, 46, 56, 64, 72, 79, 87, 88, 98, 110, 120, 127, 139, 143, 149, 155, 156, 164, 164, 171, 182, 182, 191, 203, 205, 206, 212, 231, 253, 275, 415, 431, 439, 451, 607, 608, 634, 636, 742, 742, 756, 756, 773, 780, 1001, 1002, 1103, 1111, 1217, 1219, 1329, 1341, 1348, 1354], "highest_polar_longitudinal_frequency_cm-1": 1471}, "ground_state": {"method": "r²SCAN", "program": "dft", "energy_above_hull_meV_per_atom": 4, "magnetic_order": "none"}, "notes_on_the_results": {"notes": ["Of the 5.95 that the ions add to the mean permittivity, 1.16 comes from the vibration at 140 cm⁻¹ (kinetic energy 63% O, 24% Ba and 13% B), 0.77 from that at 194 cm⁻¹ (72% O, 16% Ba and 12% B) and 0.74 from that at 159 cm⁻¹ (63% O, 26% Ba and 10% B). The polar vibrations' mean frequency, weighted by what each adds and taken over inverse squares, is 163 cm⁻¹. That leaves out those under 82 cm⁻¹, which together add only 0.08.", "The lowest optical vibration's kinetic energy is 77% Ba and 20% O, and the highest one's 75% B and 25% O.", "The structure's symmetry forbids piezoelectricity."]}, "run_times": {"this_property": ["r²SCAN DFPT Γ-point phonons, permittivity and Born charges with their ground state (36 atoms, 18 k-points, further k-points of its own for the field's response): 6 s on one H100 GPU."]}}